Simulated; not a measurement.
{"formula": "Ti5TaNb6", "space_group": "Cmmm", "property": "Bader charges", "method": {"name": "r²SCAN, with Bader's analysis of the density", "program": "our DFT code", "known_error": "In our tests on over 100 crystals, our DFT code's and VASP's mean charges of an element differed by 0.01 e in the median, and by about 0.3 e at most, in perchlorates, where our DFT code's match a calculation with all the electrons."}, "notes": ["Sites are numbered by element in the order of the structure's list, and are given only where an element's atoms differ by 0.05 e or more.", "A Bader charge is not an oxidation state: in a salt it's usually smaller, and in an alloy it also counts how the atoms share the space.", "Our own script averages the atoms' charges, and gives any maximum of the density on a bond between two like atoms of a non-metal or metalloid to those atoms.", "Electrons between the atoms, as in an electride, count as an atom's unless the density has a maximum there.", "The values leave out spin–orbit coupling.", "The remaining notes are on the crystal's structure and ground state.", "r²SCAN can give a metal moments that are too large, or that the real one lacks, and can choose the wrong order."], "values": {"mean_charges_e": {"Ti": 0.78, "Ta": -0.52, "Nb": -0.56}, "charges_of_unlike_sites_e": {"Ti1": 0.81, "Ti2": 0.73, "Ti3": 0.81, "Nb1": -0.44, "Nb2": -0.62}, "mean_basin_volumes_Å3": {"Ti": 12.6, "Ta": 20.6, "Nb": 21.6}}, "structure": {"cell": {"a": 4.627, "b": 14.04, "c": 6.573}, "sites": [["Ti", "2a", 0, 0, 0], ["Ti", "4i", 0, 0.3332, 0], ["Ti", "4j", 0, 0.331, 0.5], ["Ta", "2d", 0, 0, 0.5], ["Nb", "4l", 0, 0.5, 0.2521], ["Nb", "8n", 0, 0.1654, 0.2519]], "relaxed_in": "r²SCAN", "starting_structure": "a calculated one from the Alexandria database"}, "ground_state": {"method": "r²SCAN", "program": "our DFT code", "energy_above_hull_meV_per_atom": 77, "magnetic_order": "antiferromagnetic"}, "run_times": {"this_property": ["Our DFT code, r²SCAN single point with Bader charges (24 atoms, 216 k-points, spin-polarised): 3.4 min on 16 vCPUs (AMD EPYC)."]}}